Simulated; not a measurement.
{"formula": "FeBrF3", "space_group": "P2_1", "property": "altermagnetism and spin splitting", "method": {"name": "r²SCAN+U+rVV10 (U = 2.5 eV on Fe)", "program": "dft", "known_error": "Its classing of a given order agreed with a second analysis for all 137 antiferromagnets in our tests, so it is as sure as the calculated order and structure."}, "notes": ["The remaining notes are on the crystal's structure and ground state.", "r²SCAN+U+rVV10 can choose the wrong magnetic order, or give one to a crystal that really has none."], "caution": "Some of these results are doubtful; see the notes after them.", "structure": {"cell": {"a": 5.396, "b": 4.967, "c": 6.821, "beta": 114.68}, "sites": [["Fe", "2a", 0.2227, 0, 0.4425], ["Br", "2a", 0.4556, 0.9054, 0.9542], ["F", "2a", 0.0713, 0.2785, 0.5565], ["F", "2a", 0.0884, 0.1008, 0.1692], ["F", "2a", 0.4266, 0.6794, 0.4492]], "relaxed_in": "r²SCAN+U+rVV10 (U = 2.5 eV on Fe)", "starting_structure": "a calculated one from the Alexandria database"}, "values": {"is_altermagnet": false, "largest_spin_moment_within_a_sphere_μB": 3.83, "best_other_order_less_best_altermagnet_meV_per_magnetic_atom": -3.7}, "ground_state": {"method": "r²SCAN+U+rVV10", "program": "dft", "energy_above_hull_meV_per_atom": 180, "magnetic_order": "antiferromagnetic"}, "notes_on_the_results": {"notes": ["In the calculated order, spins are opposed in all of the Fe–Fe pairs at 3.71 Å and in all at 3.76 Å. The real crystal's pattern can be another.", "It isn't an altermagnet, since a translation takes one spin's atoms to the other's, which makes the two spins' bands the same at every k-point. Of the orders that were searched, the best altermagnet lies within 4 meV per Fe of it, which is too close to rank. That compares the best order of each sort on the structure and k-points of the search's rougher runs, and so leaves out what each gains by relaxing.", "The remaining notes are on the crystal's structure and ground state.", "The crystal comes out as a metal with its U, which suits insulators: a U favours moments, and an order of charges or orbitals that would open a gap can be missed."]}}